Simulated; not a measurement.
{"formula": "BaGa4O7", "space_group": "Pmn2_1", "property": "point defect", "of": {"defect": "Sn on Ga's site", "site": ["Ga", "4b", 0.1172, 0.6782, 0.4955]}, "method": {"name": "HSE06 supercell at one k-point, with the atoms held where r²SCAN left them after a search in PBEsol, and corrected for its size", "program": "VASP 6.6.1, with our DFT code for the band gap and the permittivities, and pydefect 0.10.1 for the correction"}, "notes": ["Only the nearest neighbours are listed, so longer bonds may be left out.", "The remaining notes are on the crystal's structure and ground state.", "The gap in r²SCAN is typically 20 to 30% too narrow, by our tests."], "caution": "Some of these results are doubtful; see the notes after them.", "values": {"host_band_gap_eV": 4.58, "stable_charges": null, "transition_levels": [{"charges": "+1/-1", "above_valence_band_eV": null, "below_conduction_band_eV": null}]}, "structure": {"cell": {"a": 13.109, "b": 5.237, "c": 4.985}, "sites": [["Ba", "2a", 0, 0.1772, 0], ["Ga", "4b", 0.1172, 0.6782, 0.4955], ["Ga", "4b", 0.249, 0.1871, 0.4841], ["O", "2a", 0, 0.8244, 0.3799], ["O", "4b", 0.1265, 0.7232, 0.8597], ["O", "4b", 0.1282, 0.3399, 0.4109], ["O", "4b", 0.2319, 0.8505, 0.3551]], "relaxed_in": "r²SCAN", "starting_structure": "a calculated one from the Alexandria database"}, "ground_state": {"method": "r²SCAN", "program": "our DFT code", "energy_above_hull_meV_per_atom": 37, "magnetic_order": "none"}, "notes_on_the_results": {"notes": ["Charges from +1 to −1 were calculated, in a supercell of 96 atoms whose images lie 10.5 Å apart. There, at one mean-value k-point, away from Γ, VASP relaxed 13 defect structures with PBEsol, and then, with r²SCAN, the best at each charge that the defect held. A relaxation stops, often at its first step in the second functional, once it is predicted to gain under 4 meV more in the first or 8 meV in the second, and that gain is counted. One that runs out of steps may have up to 50 meV left. The size correction (after Kumagai and Oba) uses a static permittivity of 10.8 to 15.2 by axis. Of two sites it is on the one that is lowest at a charge of +1, by 0.24 eV in PBEsol. Its other charges were started only there, and on another site its levels may differ.", "VASP then ran HSE06 on four of the defect's structures and on the perfect cell, with the atoms held. Those are the states that were stable in r²SCAN or might become so, and the hybrid hasn't tested any other charge. The valence-band top is the perfect cell's highest level, moved by r²SCAN's step from its k-point to the true top, and the gap of 4.6 eV is HSE06's by our DFT code.", "As the Fermi level rises through the gap, the defect's charge seems to go from +1 to −1. (+1/−1) isn't settled: at a charge of 0, the study in r²SCAN, with self-interaction taken out, traps its electron, and the hybrid binds it less than that study does, and by under 0.6 eV if at all, on a structure from that study. Whatever that state's energy, the charges +1 and −1 cross 3.90 eV above the valence-band top and 0.68 eV below the conduction-band bottom, so the donor level is at least that deep. The charge of −1 may not be stable at all, since the state at a charge of 0 may lie lower.", "Counting from the valence-band top, the study from r²SCAN's energies, in the same gap, has (+1/0) at 3.62 eV; (0/−1) unsettled at 4.03 eV. That study's energy at a charge of 0 isn't plain r²SCAN's, whose self-interaction tends to spread a carrier. The trapped electron's energy is taken from its orbital, as calculated in the same structure without that carrier. Not all of that study's levels are settled.", "At a charge of +1, it has 4 O at 1.95 to 2.03 Å, where Ga had 4 O at 1.81 to 1.89 Å, and lies 0.4 Å off the site. At a charge of −1, it has 3 O at 2.02 to 2.08 Å, where Ga had 4 O at 1.81 to 1.89 Å (of which 1 O is now 3.12 Å away), and lies 0.4 Å off the site, and one O atom has moved 1.6 Å away from the defect's site.", "With self-interaction taken out, the study in r²SCAN traps an electron 0.96 eV from the conduction-band bottom, at a charge of 0. Methods can differ by half an eV or more on such a carrier, even on one structure.", "These further numbers aren't settled. A state at a charge of 0 isn't counted, since a carrier is bound less than in r²SCAN with its self-interaction taken out. If it is counted, then by HSE06's own states, at +1, 0 and −1, the metastable (+1/0) lies 0.39 eV below the conduction-band bottom.", "HSE06 often makes so wide a gap too narrow, by a few tenths of an eV or, in the widest, by over 2 eV, so levels may lie further from one edge or both than is given, and one just inside the true gap may be missed.", "The remaining notes are on the crystal's structure and ground state.", "The crystal lies 37 meV per atom above another structure of this formula, one built by analogy with a form of BaFe₄O₇, in space group P6_3/m."], "on_the_method": {"known_error": "Twenty donors' levels were 0.13 eV from measured ones on average, but the eight deeper than 0.1 eV were 0.3 off and the worst 1.2."}}, "run_times": {"this_property": ["Our DFT code, r²SCAN single point (24 atoms, 32 k-points): 17 s on 4 vCPUs (AMD EPYC).", "Our DFT code, HSE06 single point (24 atoms, 18 k-points): 84 s on 16 vCPUs (AMD EPYC).", "Our DFT code, r²SCAN single point with band energies (24 atoms, 64 k-points, bands at 4 k-points): 24 s on 4 vCPUs (AMD EPYC).", "Our DFT code, r²SCAN DFPT Γ-point phonons, permittivity and Born charges with their ground state (24 atoms, 32 k-points, further k-points of its own for the field's response): 2.0 min on 16 vCPUs (AMD EPYC).", "pydefect, finite-size charge corrections, 20 runs: 2 to 6 s each on 4 vCPUs (AMD EPYC), summing to 64 s.", "Its runs, timed or not, include those on the perfect crystal, and the semilocal search for the defect's structures."]}}